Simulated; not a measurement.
{"formula": "Mg2Cd2TeSe3", "space_group": "C2", "property": "quasiparticle band gap", "method": {"name": "G₀W₀ from r²SCAN, without phonons or spin–orbit coupling, but for the values that name the coupling", "program": "dft", "known_error": "In our tests on 16 semiconductors with heavy atoms, none an oxide, G₀W₀ from r²SCAN missed the measured band gap by 0.2 eV on average without spin–orbit coupling, and by 0.13 with it."}, "notes": ["For the gap with spin–orbit coupling, each band edge is moved as the coupling moves it in r²SCAN.", "Excitons absorb light below this gap: by some tens of meV in a covalent semiconductor, by up to several tenths of an eV in an oxide, and by 1 to 4 eV where molecular ions or separate groups, such as NO₂⁻ or VO₄³⁻, hold them.", "The DFT code gives the quasiparticle levels, and our own scripts extrapolate them in plane waves and k-points and interpolate them onto a denser mesh of k-points."], "structure": {"cell": {"a": 13.672, "b": 6.128, "c": 6.129, "beta": 116.44}, "sites": [["Mg", "4c", 0.132, 0, 0.3975], ["Cd", "4c", 0.128, 0.4753, 0.8691], ["Te", "2a", 0, 0.7496, 0], ["Se", "2b", 0, 0.2245, 0.5], ["Se", "4c", 0.25, 0.2359, 0.2595]], "relaxed_in": "r²SCAN+rVV10", "starting_structure": "a calculated one from the Open Quantum Materials Database"}, "values": {"band_gap_eV": 2.93, "gap_type": "direct", "valence_top_at": "Γ", "conduction_bottom_at": "Γ", "least_direct_gap_eV": 2.93, "numerical_error_eV": 0.07, "quasiparticle_weight_at_valence_top": 0.78, "quasiparticle_weight_at_conduction_bottom": 0.81, "gap_between_the_same_states_in_r²SCAN_eV": 2.02, "gap_between_the_same_states_with_bare_exchange_eV": 7.8, "band_gap_with_spin_orbit_eV": 2.79, "least_direct_gap_with_spin_orbit_eV": 2.79}, "ground_state": {"method": "r²SCAN+rVV10", "program": "dft", "energy_above_hull_meV_per_atom": 49, "band_gap_eV": 1.97, "band_gap_with_spin_orbit_eV": 1.82, "magnetic_order": "none"}, "notes_on_the_results": {"notes": ["G₀W₀ starts from r²SCAN without rVV10, whose gap on this structure is 2.02 eV.", "On 27 k-points, with the screening and the empty bands cut off at 100 eV, G₀W₀'s gap is an unconverged 2.76 eV. Extrapolating the mesh, from 16 and 27 points, changes that by +0.06 eV. Extrapolating the basis, by runs with harder PAW files and cutoffs of up to 260 eV on a coarser mesh, and by a remainder that is fitted to higher cutoffs in small cells, changes it by +0.12 eV. The numerical error is about ±0.07 eV, mostly from the basis."]}, "run_times": {"this_property": ["G₀W₀@r²SCAN quasiparticle energies with their ground state, 4 runs (8 atoms): from 12 s (4 k-points, 584 bands, 100 eV screening cutoff) to 37 s (4 k-points, 1,169 bands, 165 eV screening cutoff) on 4 vCPUs (AMD EPYC), summing to 1.9 min.", "G₀W₀@r²SCAN quasiparticle energies with their ground state, 2 runs (8 atoms): 17 s (3×3×3 k-mesh, 584 bands, 100 eV screening cutoff) and 46 s (4 k-points, 2,251 bands, 260 eV screening cutoff) on 16 vCPUs (AMD EPYC).", "r²SCAN+rVV10 single point with band energies (8 atoms, 36 k-points, bands at 13 k-points): 24 s on 4 vCPUs (Intel Xeon Platinum 8259CL).", "r²SCAN single point, 2 runs (8 atoms): 8 s (36 k-points) and 30 s (200 k-points) on 4 vCPUs.", "r²SCAN single point with band energies (8 atoms, 36 k-points, bands at 106 k-points): 9 s on 16 vCPUs (AMD EPYC).", "r²SCAN single point with band energies (8 atoms, 36 k-points, bands at 5 k-points): 13 s on 4 vCPUs (Intel Xeon 6975P-C).", "r²SCAN+SOC single point with band energies (8 atoms, 36 k-points, with a search for the band edges over many further k-points): 3 s on one H100 GPU.", "Together these used 32 vCPU-minutes and 3 s of an H100."]}}